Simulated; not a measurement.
{"formula": "Nd2Cu2Cd", "space_group": "Cmmm", "property": "optical response and colour of a metal", "method": {"name": "r²SCAN", "program": "our DFT code", "known_error": "In our tests on 21 metals, its reflectance near 633 nm missed the measured one by 4 percentage points in the median, but by 19 to 28 in copper, TiN and AuAl₂, and in an earlier test by 38 in VN."}, "notes": ["The spectrum is that of independent particles, without local fields or spin–orbit coupling. The free electrons' damping isn't calculated, but taken as 0.1 eV. The transitions between bands are smeared by 0.1 eV, and their lifetimes, which would smooth peaks and dips, are left out.", "A reflectance is a flat surface's at normal incidence, and the colour is that of its mirror reflection in daylight. They and ε are means over polarisations. The film is free-standing and has that mean ε, and the sunlight is AM1.5G. The sphere is far smaller than the wavelength, and a value for a range is a mean over photon energy. The dip is the lowest clear local minimum from 390 to 750 nm, and its place is only rough.", "r²SCAN puts the filled d bands of Cu too high, so any transitions from them begin too low, in a true metal by some tenths of an eV. The 4f electrons of Nd are held in the core, so every transition from or to them is missing.", "The lowest plasmon is taken as the first energy at which ε₁ rises through zero with an ε₂ under 2, or under 5 if that zero is sharp. The strongest peak of energy loss can lie far higher. Over 8 eV ε₁ often grazes zero, so the plasmon can be many eV wide, and another zero could have counted. Its energy hasn't been tested against measurement.", "The remaining notes are on the crystal's structure and ground state.", "Nd is calculated as trivalent, with its 4f electrons held in the core, so their moment and levels are left out. Its PAW file is pslibrary's, regenerated with an added f projector that was set by agreement with VASP."], "values": {"unscreened_plasma_energy_of_free_electrons_eV": 3.92, "least_unscreened_plasma_energy_over_polarisations_eV": 3.27, "polarisation_of_plasmon_and_onset": "along a", "lowest_plasmon_eV": 12.15, "interband_onset_eV": null, "reflectance_percent": {"450 nm": 43, "550 nm": 53, "633 nm": 60, "650 nm": 61}, "permittivity_at_633_nm": {"ε1": -7.0, "ε2": 13}, "dip_in_reflectance": {"wavelength_nm": 440, "reflectance_percent": 42}, "interband_ε2": {"0.5 eV": 81, "0.75 eV": 59, "1 eV": 34, "1.25 eV": 27, "1.5 eV": 21, "2 eV": 12, "3 eV": 10, "5 eV": 6.0}, "plasmonic_quality_−ε1/ε2_at_633_nm": 0.54, "colour_CIELAB": {"L*": 78, "a*": 2, "b*": 10, "C*": 11}, "sunlight_absorbed_by_an_opaque_piece_percent": 38, "daylight_through_a_10_nm_film_percent": 37, "width_of_hyperbolic_range_eV": 0.0, "absorption_of_a_small_sphere_in_water_um2_per_um3": {"400 to 700 nm": 24, "700 to 1350 nm": 5.3}, "mean_interband_ε2_from_800_to_2500_nm": 42}, "structure": {"cell": {"a": 4.236, "b": 14.485, "c": 3.739}, "sites": [["Nd", "4i", 0, 0.1326, 0], ["Cu", "4j", 0, 0.2969, 0.5], ["Cd", "2c", 0.5, 0, 0.5]], "relaxed_in": "r²SCAN", "starting_structure": "a calculated one from the Materials Project"}, "ground_state": {"method": "r²SCAN", "program": "our DFT code", "energy_above_hull_meV_per_atom": 0, "magnetic_order_without_4f_moments": "none"}, "notes_on_the_results": {"notes": ["The free electrons' plasma energy is 3.92 eV (4.4 along a, 3.3 along b and 4.0 along c). The plasmon is given for light polarised along a, where the crystal conducts best. That polarisation's ε₁ first rises through zero at 4.17 eV, but with an ε₂ of 5.5 that is too damped to count as a plasmon. The lowest zero that is sharp, or has little loss, is the plasmon at 12.15 eV.", "For light polarised along a, the ε₂ of the transitions between bands is already over 1 at 0.3 eV, the lowest energy that is looked at, so no onset is given. A clear window, in which it stays under 1 just above the plasmon, is looked for only where the plasmon lies under 5 eV.", "At 633 nm, depending on the polarisation, it reflects 61% along a, 61% along b and 59% along c, a contrast of 2 points.", "The absorption of a small sphere of it in water has no strong, clear peak between 0.5 and 5 eV, but rises to 82 μm² per μm³ by 5 eV. The sphere's plasmon needs ε₁ near −3.5 and a small ε₂.", "From 2.69 eV to 3.17 eV, ε₁ is negative for one polarisation and positive for another, and that is the widest of several such stretches. But to count as hyperbolic it has to be larger in size than ε₂ in both, and no such range is 0.05 eV wide. Within that stretch it comes nearest at 2.92 eV, where ε is −2.5 + 8.1i along a, −0.07 + 10i along b and 3.2 + 11i along c."]}, "run_times": {"this_property": ["Our DFT code, r²SCAN single point with independent-particle optics (5 atoms, 480 k-points, 43 empty bands): 18 min on 4 vCPUs (AMD EPYC)."]}}